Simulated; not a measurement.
{"title": "Electromigration: the electrons' wind on Rh as it jumps into a vacancy of RhSi (B20)", "method": "Plane-wave PAW DFT, at 570 eV with a Fermi–Dirac smearing of 0.1 eV and no spin–orbit coupling, in a cell of 128 sites at the cold lattice. r²SCAN relaxed this named jump's ends, from shaken starts, and its path, by a nudged elastic band of five images that also tried three routes to the side, and searched its start and top for lower electronic states. Other routes through the crystal weren't searched here. On a spline through that band, and with no further relaxation, 11 images gave self-consistent Hamiltonians on 4×4×4 k-points, which the program projected on s, p and d orbitals on 2×2×2. The highest energy is that of a parabola through the top three. The wind is from our own script, and not from that program. It sets each Hamiltonian into the infinite crystal, solves for the scattered waves at the Fermi level (broadened by 0.06 eV) to all orders, fills them as a current would with one relaxation time for all, and sums their work on the atom and its yielding neighbours. Between images it interpolates the Hamiltonians by a cubic, and takes more points of that wherever the force peaks. PBEsol, RPBE and LAK take the same path, scaled to each one's own volume of the crystal, and start from the same spin state. This is a jump in the bulk, whereas atoms in a thin line mostly move along its boundaries and faces. LAK's energies aren't given.", "our tests": "From cells of 64 sites to ones of 108 or 125, r²SCAN's K changed by 1 to 11% for the own atoms of Al, Cu and Mo, by 9 µΩ·cm (over half of a value near zero) for Rh's, and by 40% for Ni in NiAl. From about 100 sites to twice as many, it changed by 7% for that jump and by 4% for one of Al in CuAl2. Twice as many images changed it by 2% or less for Mn in Cu and Nb in Al3Nb, by 3 and 12 µΩ·cm (17% and nearly all, of values near zero) for Ir in IrAl and Rh in RhSi, and by 6 to 48% for Co in Cu, Rh, Ir, W and Co2Si, whose electronic state seems to switch on the way. A band of 11 images changed it by at most 5% in five crooked jumps, and twice the broadening raised Mo's by 11%. On unrelaxed jumps in PBEsol, a rough second route through the program's own linear response gave the force at the top within about 15% in Cu and Al and 35% in Mo. The single relaxation time is untested, and matters most where electrons and holes nearly cancel.", "lab check": "This method missed its lab check. Against 14 firmly measured effective charges times resistivities, nearly all in noble or simple metals, the main method had the wrong sign in 1 (sodium, whose cold cell distorted), and erred by a factor of 1.7 on average, with a wrong sign counted as tenfold. Against 14 less certain ones it had the wrong sign in 4, and the factor was 3.3. In transition metals its sign was wrong in 3 of 4. Most measurements include the direct force, and laboratories differ severalfold. We found none for Ru, Mo, Rh, Ir, W or a compound.", "host": {"formula": "RhSi", "structure": "B20", "space group": "P2_13 (198)", "a, b and c in r²SCAN, Å": [4.683, 4.683, 4.683]}, "jump": {"sites": "from the Rh site to another", "length, Å": 2.89, "in units of a, b and c": [-0.19, -0.31, 0.5], "its path, in r²SCAN": "With its copies this jump leads through the whole crystal. The path bends 0.5 Å off the straight line."}, "result": {"about": "K is the current's work over the whole jump, divided by the jump's length, the charge e and the current density. It's negative where the atom is pushed along the electrons' flow, towards the anode, and K over the metal's resistivity is the wind's part of this jump's effective charge Z*. The field's direct force isn't in it. An element's measured Z* combines all the jumps that carry it through the crystal, and a solute's also has the flow of vacancies around it.", "the wind's coefficient K, in µΩ·cm, for a current along the jump": {"r²SCAN": -176, "PBEsol": -178, "RPBE": -207, "LAK": -190}, "K with the Fermi level 0.05 eV lower and higher, in r²SCAN": [-219, -161], "direction": "As calculated, with the current along the jump, the wind pushes it along the electrons' flow in each method, and their range is 17% of their mean. K's real sign may be the opposite, since this method often had the wrong sign against the few, uncertain measurements in transition metals. This record's doubts may reach the sign too.", "the size of its mean force at 10 MA/cm², in r²SCAN, eV/µm": 0.18, "the highest energy over the start, with no current, eV": {"r²SCAN": 2.8, "PBEsol": 2.86, "RPBE": 2.53}, "rates": {"about": "The common logarithm of (kT/h) exp(−E/kT), per second, for this jump once the vacancy is there, with the highest energy as E. The prefactor is assumed, so it may be a power of ten or two off. In our tests, larger cells changed such barriers by up to 7%, or by up to about 2.5 powers of ten at 105 °C.", "105 °C": {"r²SCAN": -24.4, "PBEsol": -25.2, "RPBE": -20.8}, "400 °C": {"r²SCAN": -7.8, "PBEsol": -8.3, "RPBE": -5.8}}}, "along the path, in r²SCAN": {"the atom's progress along the jump at each image, Å": [0.14, 0.35, 0.59, 0.87, 1.19, 1.53, 1.84, 2.15, 2.44, 2.67, 2.83], "energy at each image, eV": [0.0, 0.26, 0.91, 1.77, 2.48, 2.78, 2.72, 2.03, 0.94, 0.24, 0.0], "K in each stretch between images, µΩ·cm": [233, 202, 25, -645, -897, -468, -280, 259, 139, 115], "its nearest atoms in r²SCAN, Å": {"at the start": ["1 Si at 2.40", "1 Si at 2.41", "1 Si at 2.44", "1 Si at 2.52", "1 Si at 2.57", "1 Si at 2.61", "1 Si at 2.69", "1 Rh at 2.83", "1 Rh at 2.86", "1 Rh at 2.88"], "at the top": ["1 Si at 2.20", "1 Si at 2.36", "1 Si at 2.44", "1 Si at 2.49", "1 Si at 2.61"]}, "the whole defect's resistivity, µΩ·cm per at.%": {"by our script, with Ziman's formula, along the jump": {"at the start": 78.8, "at the middle image": 472.0}, "at the start, as a mean over directions": {"by that formula": 78.0, "by the program's own solver, in r²SCAN": 108.0}}}, "doubts": ["Some of these results are doubtful; see the notes after them."], "series": ["The electrons' wind on the host atoms in conductors for wiring"], "structures, in r²SCAN": {"crystal": {"primitive vectors, Å": [[4.6832, 0.0, 0.0], [0.0, 4.6832, 0.0], [0.0, 0.0, 4.6832]], "atoms, Å": ["Si 0.7399 1.6017 3.0815", "Si 1.6017 3.0815 0.7399", "Si 3.0815 0.7399 1.6017", "Si 3.9433 3.9433 3.9433", "Rh 3.9685 3.0563 1.6269", "Rh 3.0563 1.6269 3.9685", "Rh 1.6269 3.9685 3.0563", "Rh 0.7147 0.7147 0.7147"], "supercell, in primitive vectors": [[2, 0, 2], [0, 2, 2], [-2, 0, 2]]}, "the jump's two sites, Å": [[3.9685, 3.0563, 1.6269], [3.0563, 1.6269, 3.9685]], "the atom and its nearest at the start, from its first site": ["Rh 0.01 -0.091 0.125", "Si -0.891 -2.309 -0.059", "Si 1.489 -1.451 1.465", "Si -0.074 0.853 2.37", "Si 2.315 0.02 -0.876", "Si -2.362 0.001 -0.861", "Si -0.883 2.354 -0.011", "Si -0.026 0.89 -2.376", "Rh -2.303 0.867 1.445", "Rh 1.436 -2.34 -0.92", "Rh 2.362 0.93 1.434", "Rh -0.901 -1.407 -2.336", "Rh 1.4 2.3 -0.909", "Si -3.195 -1.402 1.504", "Si 1.444 3.22 1.46", "Si 1.465 -1.451 -3.233", "Rh -3.272 -2.338 -0.931", "Rh -0.92 3.257 2.341", "Rh -3.248 2.323 -0.892"], "the atom and its nearest at the top, from its first site": ["Rh -0.791 -1.145 1.03", "Si -0.969 -2.755 -0.463", "Si 1.523 -1.402 1.413", "Si -3.162 -1.387 1.548", "Si -0.03 0.828 2.346", "Si -2.313 -0.02 -0.768", "Rh -2.312 0.998 1.469", "Si -0.037 -3.763 2.229", "Rh -2.308 -3.718 1.43", "Rh 1.396 -2.262 -0.875", "Si -2.317 -0.005 3.762", "Rh -0.92 -1.36 -2.342", "Rh -3.297 -2.392 -0.979", "Rh 1.309 -2.337 3.665", "Si -0.897 2.441 -0.005", "Rh 2.33 0.92 1.411", "Si 2.285 0.002 -0.841", "Si -0.941 -2.26 4.645", "Rh -3.221 -2.322 3.751", "Rh -0.025 -0.026 4.666", "Rh 0.035 -4.808 -0.045"]}, "notes_on_the_results": {"doubts": ["This crystal has few carriers, and our tests were in good metals, so K may be far off."]}, "run_times": ["r²SCAN relaxation of the perfect crystal (8 atoms): 20 s on 8 vCPUs (AMD EPYC).", "r²SCAN relaxations and nudged elastic band in the DFT code (127 atoms): 6,002 s on 16 vCPUs (Intel Xeon).", "r²SCAN single points along a jump, with their models in local orbitals, in the DFT code (127 atoms): 6,321 s on 32 vCPUs (Intel Xeon).", "PBEsol stresses of the perfect crystal, for its volume, in the DFT code (8 atoms): 34 s on 8 vCPUs (AMD EPYC).", "PBEsol single points along a jump, with their models in local orbitals, in the DFT code (127 atoms): 3,415 s on 32 vCPUs (AMD EPYC).", "RPBE stresses of the perfect crystal, for its volume, in the DFT code (8 atoms): 33 s on 8 vCPUs (AMD EPYC).", "RPBE single points along a jump, with their models in local orbitals, in the DFT code (127 atoms): 13,015 s on 32 vCPUs (Intel Xeon).", "LAK stresses of the perfect crystal, for its volume, in the DFT code (8 atoms): 30 s on 8 vCPUs (AMD EPYC).", "LAK single points along a jump, with their models in local orbitals, in the DFT code (127 atoms): 3,202 s on 32 vCPUs (AMD EPYC).", "r²SCAN residual resistivity in the DFT code (127 atoms): 649 s on 16 vCPUs (Intel Xeon 6975P-C)."]}